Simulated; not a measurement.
{"formula": "TaRuIrZn", "space_group": "F-43m", "property": "optical response and colour of a metal", "method": {"name": "r²SCAN", "program": "dft", "known_error": "In our tests on 21 metals, its reflectance near 633 nm missed the measured one by 4 percentage points in the median, but by 19 to 28 in copper, TiN and AuAl₂, and in an earlier test by 38 in VN."}, "notes": ["The spectrum is that of independent particles, without local fields or spin–orbit coupling. The free electrons' damping isn't calculated, but taken as 0.1 eV. The transitions between bands are smeared by 0.1 eV, and their lifetimes, which would smooth peaks and dips, are left out.", "A reflectance is a flat surface's at normal incidence, and the colour is that of its mirror reflection in daylight. They and ε are means over polarisations. The film is free-standing and has that mean ε, and the sunlight is AM1.5G. The sphere is far smaller than the wavelength, and a value for a range is a mean over photon energy. The dip is the lowest clear local minimum from 390 to 750 nm, and its place is only rough."], "caution": "Some of these results are doubtful; see the notes after them.", "structure": {"cell": {"a": 6.162}, "sites": [["Ta", "4a", 0, 0, 0], ["Ru", "4c", 0.25, 0.25, 0.25], ["Ir", "4d", 0.75, 0.75, 0.75], ["Zn", "4b", 0.5, 0.5, 0.5]], "relaxed_in": "r²SCAN", "starting_structure": "a calculated one from the Open Quantum Materials Database"}, "values": {"unscreened_plasma_energy_of_free_electrons_eV": null, "lowest_plasmon_eV": null, "interband_onset_eV": null, "reflectance_percent": {"450 nm": 48, "550 nm": 54, "633 nm": 54, "650 nm": 54}, "permittivity_at_633_nm": {"ε1": 19, "ε2": 27}, "dip_in_reflectance": {"wavelength_nm": 480, "reflectance_percent": 45}, "interband_ε2": {"0.5 eV": 16, "0.75 eV": 17, "1 eV": 20, "1.25 eV": 24, "1.5 eV": 27, "2 eV": 27, "3 eV": 25, "5 eV": 12}, "colour_CIELAB": {"L*": 78, "a*": 1, "b*": 5, "C*": 5}, "sunlight_absorbed_by_an_opaque_piece_percent": 47, "daylight_through_a_10_nm_film_percent": 17, "absorption_of_a_small_sphere_in_water_um2_per_um3": {"400 to 700 nm": 6.7, "700 to 1350 nm": 2.3}, "mean_interband_ε2_from_800_to_2500_nm": 21}, "ground_state": {"method": "r²SCAN", "program": "dft", "energy_above_hull_meV_per_atom": 0, "magnetic_order": "none"}, "notes_on_the_results": {"notes": ["In this method it is a semimetal, whose few free carriers depend on how the Fermi level is smeared. Their plasma energy comes out about 1.3 eV, which is too rough to count as a value, and the plasmon gets none either.", "Up to 8 eV, the mean ε₂ of the transitions between bands has local peaks of 27 at 2.1 eV and 39 at 3.4 eV. It is already over 1 at 0.3 eV, the lowest energy that is looked at, so no onset is given.", "Between 0.5 and 5 eV, a small sphere of it in water absorbs with its most prominent peak at 2.47 eV, where its cross-section for each volume is 9.6 μm² per μm³ and ε is 9.4 + 18i. By 5 eV that cross-section has risen further, to 45. The sphere's plasmon needs ε₁ near −3.5 and a small ε₂."]}, "run_times": {"this_property": ["r²SCAN single point with independent-particle optics (4 atoms, 1,024 k-points, 34 empty bands, k·p interpolation between the k-points): 2.1 min on 4 vCPUs (AMD EPYC)."]}}